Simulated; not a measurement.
{"formula": "Ca3Si2O7", "space_group": "Ima2", "property": "elastic stiffness", "method": {"name": "r²SCAN, from the stresses under strains of about 1% with the atoms relaxed, at 0 K", "program": "dft", "known_error": "In our tests of r²SCAN on semiconductors and insulators without moments, the bulk modulus was typically 6% from the measured one (167 crystals), and the shear modulus 4%, mostly too high (57)."}, "notes": ["The constants are the independent ones, in Voigt's notation, with x along a and y in the plane of a and b.", "The first three moduli are a polycrystal's, as Hill's means of Reuss's and Voigt's bounds, and they give the sound speeds and the Debye temperature. The hydrostatic bulk modulus is a single crystal's, in the limit of zero pressure. The minimum conductivity is Cahill's estimate of what vibrations alone would carry in the same solid fully disordered, at high temperature, and isn't the crystal's.", "An elastically stable crystal can still have unstable vibrations.", "The remaining notes are on the crystal's structure and ground state.", "The gap in r²SCAN is typically 20 to 30% too narrow, by our tests."], "values": {"bulk_modulus_GPa": 91.6, "shear_modulus_GPa": 48.7, "young_modulus_GPa": 124, "poisson_ratio": 0.27, "elastically_stable": true, "elastic_constants_GPa": {"C11": 134, "C12": 60.8, "C13": 60.7, "C22": 169, "C23": 64.4, "C33": 153, "C44": 54.1, "C55": 43.6, "C66": 57.7}, "density_g_per_cm3": 3.0, "hydrostatic_bulk_modulus_GPa": 91.1, "bulk_modulus_bounds_GPa": [91.1, 92.1], "shear_modulus_bounds_GPa": [48.2, 49.1], "universal_anisotropy_index": 0.1, "bulk_over_shear_modulus": 1.88, "young_moduli_along_x_y_z_GPa": [101, 131, 116], "linear_compressibilities_along_x_y_z_per_TPa": [4.54, 2.96, 3.48], "longitudinal_sound_speed_km_per_s": 7.22, "transverse_sound_speed_km_per_s": 4.03, "mean_sound_speed_km_per_s": 4.49, "debye_temperature_K": 564, "minimum_lattice_thermal_conductivity_W_per_m_K": 1.5}, "measured": ["Measured: density 2.99 g/cm³ (kilchoanite, measured specific gravity).", "Measured: density 2.99 g/cm³ (kilchoanite, specific gravity).", "Measured: density 3.002 g/cm³ (kilchoanite, from X-ray cell)."], "structure": {"cell": {"a": 21.97, "b": 5.084, "c": 11.436}, "sites": [["Ca", "4a", 0, 0, 0], ["Ca", "4b", 0.25, 0.0011, 0.2984], ["Ca", "8c", 0.1043, 0.5031, 0.23], ["Ca", "8c", 0.1682, 0.5032, 0.5231], ["Si", "4a", 0, 0, 0.2527], ["Si", "4b", 0.25, 0.5728, 0.1092], ["Si", "8c", 0.1004, 0.0588, 0.4204], ["O", "4b", 0.25, 0.2473, 0.6095], ["O", "4b", 0.25, 0.7078, 0.9779], ["O", "8c", 0.041, 0.1878, 0.3429], ["O", "8c", 0.0419, 0.6788, 0.6716], ["O", "8c", 0.0917, 0.1931, 0.5476], ["O", "8c", 0.0962, 0.7426, 0.4156], ["O", "8c", 0.1589, 0.1983, 0.3584], ["O", "8c", 0.1912, 0.7032, 0.176]], "relaxed_in": "r²SCAN", "starting_structure": "a measured one from the Crystallography Open Database"}, "ground_state": {"method": "r²SCAN", "program": "dft", "energy_above_hull_meV_per_atom": 1, "magnetic_order": "none"}, "run_times": {"this_property": ["r²SCAN relaxation in a fixed cell for the elastic constants, 7 runs (48 atoms, 40 k-points): from 30 s (1 step) to 85 s (6 steps) on 16 vCPUs (AMD EPYC), summing to 8.0 min."]}}